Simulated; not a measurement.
{"formula": "Ag2ZnSiO4", "space_group": "Pc", "property": "core-level shift in X-ray photoemission", "of": {"line": "O 1s", "reference": "IrO₂, in space group 136"}, "method": {"name": "r²SCAN without spin–orbit coupling, with a core electron taken out of one atom in a supercell of 64 atoms, and the valence electrons relaxed (ΔSCF). Our own script subtracts the reference crystal's result", "program": "VASP 6.6.1, with our DFT code and pydefect 0.10.1 for a charged supercell's images", "known_error": "In our tests on 16 lines of oxides with a gap, 11 shifts were 0.4 to 1.5 eV above the measured ones, by 1.1 on average, and the others, which were Ti's and those of the narrow-gap Bi₂O₂Se, were up to 0.8 below them."}, "notes": ["The hole leaves the supercell charged. The screening part includes a correction of +0.55 eV for its periodic images, with the electrons' permittivity of 4.0 to 4.1 that our DFT code gives in r²SCAN.", "Counted from the valence band's top, as the known error's measurements of such crystals are too, a shift tells as much of that top as of the atom's charge. Counted from the Fermi level, as most spectra are, the line would lie higher by up to that top's real distance from the conduction band. The top is r²SCAN's, whose error differs between kinds of state, so a small shift between two crystals with unlike tops may be the functional's.", "The sites of O are numbered as the structure lists them, and a value without a site is the mean over its atoms.", "A positive shift is a higher binding energy than the reference's. The initial-state part is from the level's depth in the ground state, and the screening part is positive where the hole is screened less well than in the reference. Satellites, vibrations and surfaces are left out.", "The level's depth is from the crystal's own cell, and the screening part from two runs of the supercell with the same settings, with the hole and without. There the hole's atom is a species of its own, and the others may have softer PAW files.", "The reference was calculated at its measured structure.", "The remaining notes are on the crystal's structure and ground state.", "r²SCAN puts Cu's and Ag's filled d levels too high, so such a compound's gap is typically 0.8 to 1.5 eV too narrow, and can close."], "structure": {"cell": {"a": 5.468, "b": 5.454, "c": 8.779, "beta": 127.53}, "sites": [["Ag", "2a", 0, 0.1992, 0], ["Ag", "2a", 0.2194, 0.2986, 0.7348], ["Zn", "2a", 0.4805, 0.1912, 0.4919], ["Si", "2a", 0.7337, 0.3117, 0.2436], ["O", "2a", 0.0643, 0.2892, 0.2812], ["O", "2a", 0.4735, 0.154, 0.0509], ["O", "2a", 0.6248, 0.4012, 0.7109], ["O", "2a", 0.7683, 0.2069, 0.4305]], "relaxed_in": "r²SCAN", "starting_structure": "a measured one from the Crystallography Open Database"}, "values": {"binding_energy_from_the_valence_band_top_eV": 529.27, "binding_energy_shift_eV": -0.73, "initial_state_part_eV": -2.48, "screening_part_eV": 1.76, "binding_energy_from_the_valence_band_top_by_site_eV": {"O1": 529.21, "O2": 529.33, "O3": 529.27, "O4": 529.28}, "binding_energy_shift_by_site_eV": {"O1": -0.79, "O2": -0.67, "O3": -0.73, "O4": -0.72}, "initial_state_part_by_site_eV": {"O1": -2.57, "O2": -2.41, "O3": -2.49, "O4": -2.47}, "screening_part_by_site_eV": {"O1": 1.78, "O2": 1.74, "O3": 1.76, "O4": 1.75}, "counted_from": "the valence band's top", "reference_counted_from": "the Fermi level"}, "ground_state": {"method": "r²SCAN", "program": "our DFT code", "energy_above_hull_meV_per_atom": 15, "magnetic_order": "none"}, "run_times": {"this_property": ["Our DFT code, r²SCAN DFPT permittivity and Born charges with their ground state (16 atoms, 150 k-points, 600-point k-mesh for the field's response in a reduced basis): 9.2 min on 16 vCPUs (Intel Xeon).", "pydefect, image-charge correction: 1 s on 4 vCPUs (Intel Xeon).", "Its runs, timed or not, include those on its reference."]}}